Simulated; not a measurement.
{"formula": "Hf3Pd2CuAl3", "space_group": "P-62m", "property": "relaxed structure and formation energy", "method": {"name": "r²SCAN", "program": "dft", "known_error": "On alloys and other crystals with few anions or none in our tests, it missed measured formation enthalpies by 0.05 eV per atom and volumes by 1.5% on average. Its competing phases and elements may have used any of our builds. Put on one zero, their energies agreed within 0.13 meV per atom in nine of ten, but about one magnetic run in fifty ended in another state."}, "notes": ["A learned potential took the relaxation's first steps, and DFT finished it. No distortion of lower symmetry was looked for, except any that an order of spins or orbitals brings, so the crystal may be unstable against one.", "The values with spin–orbit coupling rest on a further run, with no atom moved. All the others leave it out.", "The hull is built from a list of measured and predicted phases of these elements, in the same method. Most of those were relaxed by a learned potential and then loosely by DFT, which in a few left the potential's cell as it was.", "In our tests the cohesive energies of 22 transition metals missed by 0.4 eV per atom on average, and a compound carries its elements' errors in proportion.", "The states at the Fermi level are averaged over about 0.1 eV.", "The formation energy is relative to hcp Hf, fcc Pd (ferromagnetic in r²SCAN, unlike the real metal; the moments lower that metal by about 10 meV per Pd atom), fcc Cu and fcc Al.", "Our list of phases has no other structure of this formula, so none was compared."], "structure": {"cell": {"a": 7.06, "c": 3.526}, "sites": [["Hf", "3f", 0.3984, 0, 0], ["Pd", "2d", "1/3", "2/3", 0.5], ["Cu", "1a", 0, 0, 0], ["Al", "3g", 0.7514, 0, 0.5]], "relaxed_in": "r²SCAN", "before_relaxation": {"source": "a calculated one from the Alexandria database", "space_group": "P-62m", "cell": {"a": 7.151, "c": 3.495}, "sites": [["Hf", "3f", 0.3952, 0, 0], ["Pd", "2d", "1/3", "2/3", 0.5], ["Cu", "1a", 0, 0, 0], ["Al", "3g", 0.7479, 0, 0.5]]}}, "values": {"formation_energy_eV_per_atom": -0.638, "energy_above_hull_meV_per_atom": 36, "cohesive_energy_eV_per_atom": 5.3, "band_gap_eV": 0.0, "states_at_fermi_level_per_eV_per_atom": 0.4, "unenhanced_sommerfeld_coefficient_mJ_per_K2_per_mol_of_atoms": 0.94, "density_g_per_cm3": 9.74, "volume_Å3_per_atom": 16.91, "magnetic_order": "none", "formation_energy_with_spin_orbit_eV_per_atom": -0.639, "band_gap_with_spin_orbit_eV": 0.0, "states_at_fermi_level_with_spin_orbit_per_eV_per_atom": 0.4, "dimensions_of_bonding": 3, "is_polar": false, "nearest_neighbours_Å": {"Cu–Al": 2.49, "Pd–Al": 2.7, "Hf–Pd": 2.79}, "neighbours": {"Hf": "4 Pd at 2.79 Å, 1 Cu at 2.81 Å, 6 Al (4 at 3.03 and 2 at 3.05 Å) and 2 Hf at 3.53 Å", "Pd": "3 Al at 2.70 Å and 6 Hf at 2.79 Å", "Cu": "6 Al at 2.49 Å and 3 Hf at 2.81 Å", "Al": "2 Cu at 2.49 Å, 2 Pd at 2.70 Å, 6 Hf (4 at 3.03 and 2 at 3.05 Å) and 2 Al at 3.04 Å"}, "shortest_distances_of_other_pairs_Å": {"Pd–Pd": 3.53, "Cu–Cu": 3.53}, "lowest_mixture_of_other_formulas": [{"formula": "HfPdAl", "space_group": "P-62c", "share_of_atoms": 0.5, "formation_energy_eV_per_atom": -0.77, "structure_is_by_analogy": true}, {"formula": "Hf3PdCu2Al3", "space_group": "P-62m", "share_of_atoms": 0.5, "formation_energy_eV_per_atom": -0.579, "structure_is_from": "our own calculations"}], "energy_above_that_mixture_meV_per_atom": 36}, "notes_on_the_results": {"notes": ["No lower state came from starting with parallel or opposed spins."]}, "run_times": {"relaxation_and_ground_state": ["The learned potential PET-MAD, first guess at the structure, which DFT may not use (9 atoms): 12 s on 4 vCPUs (AMD EPYC).", "r²SCAN single point, 9 runs: from 12 s (9 atoms, 250 k-points, light settings) to 32 s (18 atoms, 5×5×5 k-mesh, spin-polarised, light settings) on 4 vCPUs (AMD EPYC), summing to 2.9 min.", "r²SCAN single point, 3 runs (18 atoms, 180 k-points, spin-polarised, light settings): 26 to 32 s each on 16 vCPUs (AMD EPYC), summing to 85 s.", "r²SCAN relaxation (9 atoms, 275 k-points, 6 steps): 30 s on 4 vCPUs (AMD EPYC).", "r²SCAN single point with band energies (9 atoms, 396 k-points, bands at 158 k-points): 15 s on 16 vCPUs (AMD EPYC).", "r²SCAN single point with density of states (9 atoms, 128 k-points, 1,024-point k-mesh for the density of states): 18 s on 4 vCPUs (AMD EPYC).", "r²SCAN+SOC single point with density of states (9 atoms, 128 k-points, 1,024-point k-mesh for the density of states): 23 s on 16 vCPUs (AMD EPYC).", "Together these used 48 vCPU-minutes."]}}